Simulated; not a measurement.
{"formula": "Ti4Rh3Cu4", "space_group": "Immm", "property": "magnetic moments under pressure", "method": {"name": "r²SCAN, from cells of slightly less and more volume with the shape and atoms relaxed, at 0 K", "program": "dft", "known_error": "In our tests of r²SCAN on three strongly magnetic metals, the net moment's fall with pressure was within 12% of the measured one in two of them, but three times too small in YFe₂, and in 29 crystals whose d ln m/d ln V was 1 or more, another meta-GGA found no magnetic order in half, and typically differed by a factor of two in the rest."}, "caution": "The crystal's structure or ground state is in some doubt; see the notes after the results.", "values": {"log_moment_slope_with_log_volume": 2.88, "hydrostatic_bulk_modulus_GPa": 181}, "structure": {"cell": {"a": 2.941, "b": 3.417, "c": 30.14}, "sites": [["Ti", "4i", 0, 0, 0.182], ["Ti", "4i", 0, 0, 0.4504], ["Rh", "2a", 0, 0, 0], ["Rh", "4i", 0, 0, 0.3608], ["Cu", "4i", 0, 0, 0.0925], ["Cu", "4i", 0, 0, 0.2694]], "relaxed_in": "r²SCAN", "starting_structure": "a calculated one from the Alexandria database"}, "ground_state": {"method": "r²SCAN", "program": "dft", "energy_above_hull_meV_per_atom": 25, "magnetic_order": "antiferromagnetic"}, "notes_on_the_results": {"notes": ["With 2% less and more volume (steps of 0.02 in ln V), and the shape and atoms relaxed, in the same magnetic order, the pressure changes by +3.79 and −3.45 GPa, which is a bulk modulus of 181 GPa. Each 1% of volume changes a by 0.36%, b by 0.30% and c by 0.33%.", "The integral of the spin density's size, which is 0.07 μB per atom, changes by −5.75% when squeezed and by +5.76% when stretched, so d ln m/d ln V is 2.88.", "The remaining notes are on the crystal's structure and ground state.", "Only some starts reach its moments, and DFT often gives such a metal moments that the real one lacks, so this one's may not be real."]}, "run_times": {"this_property": ["r²SCAN relaxation in a fixed cell, 9 runs (22 atoms, 320 k-points, spin-polarised): from 2.5 min (2 steps) to 10 min (4 steps) on 16 vCPUs (Intel Xeon), summing to 45 min."]}}